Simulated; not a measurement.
{"material": "Pm-3m LaB₆(111) on I4₁md TaP(101)", "family": "joints between two conductors", "design": {"substrate": "TaP", "film": "LaB6", "fit": 1}, "method": "One abrupt interface between two stoichiometric slabs in vacuum, at 0 K, with the film strained to the substrate. Indices are on the axes of each space group's standard setting. Each crystal was relaxed beforehand in r²SCAN+rVV10 in VASP. The learned potential PET-MAD ranked its faces and endings, and with D3 chose the arrangement, and but for magnetic metals and some other magnets set the film's thinning and inner displacements and each slab's far face, which DFT holds as they are. r²SCAN+rVV10 in our DFT code (PAW, 480 eV, dipole correction) relaxed up to 6 Å on each side of the interface, and the same atoms of each slab alone, for up to three pairs of endings. The values are those of the pair with the highest work of separation less the cost of its two cuts, which is the potential's less what the bare slabs gain in DFT.", "check_against_measurements": {"summary": "The works were compared with published values for 30 pairs. The 6 pairs of solid elements, whose values rest on estimated surface energies, were 0.27 J/m² off (root mean square), but the 24 of a metal on a carbide, nitride or boride, mostly measured as liquid drops and then raised by 28% (the median by which the solid metals' calculated surface energies exceed their liquids' measured surface tensions), were 1.3 J/m² too high on average, and their differences hardly beat predicting none (1.15 against 1.26 J/m²). The work functions of 41 faces, nearly all of elements, were 0.31 eV off, and 0.11 eV too low on average. Works between other compounds, and the distance, are unchecked. About a fifth of the library was added after this comparison: most of its magnets, ordered alloys and semimetals, every crystal of over 24 atoms, and those with Pr, Nd or a noble gas.", "properties": {"work of separation": {"bar": "missed, with an error in a change of 1.18 J/m², against a bar of 0.45 and 1.44 for predicting no change", "least_change_taken_as_resolved": "1.45 J/m²"}, "contact potential": {"bar": "missed, with an error in a change of 0.41 eV, against a bar of 0.30 and 0.82 for predicting no change", "least_change_taken_as_resolved": "0.45 eV"}}}, "warnings": ["Nothing tests how far the two crystals would react in time, or whether this interface could be grown. Other faces, endings or oxygen contents can give very different values."], "caution": "Some of these results are doubtful; see the notes after them.", "substrate": {"formula": "TaP", "space_group": "I4_1md", "lattice_lengths_A": [3.318, 3.318, 11.35], "face": "(101)", "cells_in_the_ending": 1, "outer_planes_before_relaxing": "P, Ta at 0.5 Å, Ta at 1.3 Å, P at 2.4 Å", "on_the_relaxed_bare_face": "each element's outermost atom lies at a depth of 0.0 Å for P and 0.6 Å for Ta", "bare_work_function_eV": 4.69}, "film": {"formula": "LaB6", "space_group": "Pm-3m", "lattice_lengths_A": [4.148, 4.148, 4.148], "face": "(111)", "cells_in_the_ending": 1, "outer_planes_before_relaxing": "B₃, La at 0.5 Å, B₃ at 1.0 Å, B₃ at 2.4 Å", "on_the_relaxed_bare_face": "each element's outermost atom lies at a depth of 0.0 Å for B and 0.5 Å for La", "note": "The lattice lengths are the unstrained crystal's, and the bare levels the strained film's.", "bare_work_function_eV": 3.9}, "fit": "4 cells of LaB₆(111) on 6 of TaP(101), with [1-21] along [010], in 117.7 Å² and 236 atoms; the film is strained by +0.8% and −2.0% in the plane and +0.4% along its normal", "values": {"work_of_separation_J_per_m2": 1.85, "shortest_distance_across_A": 1.94, "contact_potential_eV": -0.79}, "standard_errors": {}, "definitions": {"work_of_separation_J_per_m2": "The energy to part the interface into two relaxed slabs, with the film still strained.", "shortest_distance_across_A": "The shortest distance between an atom of the substrate and one of the film.", "contact_potential_eV": "The film's work function less the substrate's, on the bare faces that join."}, "search": ["the learned potential PET-MAD, with D3's dispersion, relaxed 32 placings of 2 pairs of endings, and has a work of separation of 1.96 J/m² for this one", "TaP ends, before relaxing and in one cell of its face, in P, Ta at 0.5 Å, Ta at 1.3 Å, P at 2.4 Å", "LaB₆ ends, before relaxing and in one cell of its face, in B₃, La at 0.5 Å, B₃ at 1.0 Å, B₃ at 2.4 Å"], "other_endings": ["in the same DFT with TaP ending in P, P at 0.8 Å, Ta at 1.3 Å, Ta at 2.1 Å, which ranks 0.08 J/m² behind: contact potential −1.70 eV and work of separation 1.95 J/m², with a bare work function of 5.60 eV for TaP and B–P nearest across (its joined cell's furthest atom, of B, moved 0.35 Å)"], "bonding": "shortest distance across 1.94 Å (B–P, the film's atom first); contacts within 1.17 times their covalent radii and 0.7 Å of both atoms' shortest: B–P 5.1 per nm² at 1.94–2.15 Å, B–Ta 10.2 per nm² at 2.30–2.94 Å, La–Ta 1.7 per nm² at 3.07–3.45 Å", "structure": {"cell_A": [[-9.953, 0.0, 0.0], [0.0, -11.825, 0.0], [0.0, 0.0, 38.4]], "symbols": "P Ta Ta P P Ta Ta P P Ta Ta P P Ta Ta P P Ta Ta P P Ta Ta P P Ta Ta P P Ta Ta P P Ta Ta P P Ta Ta P P Ta Ta P P Ta Ta P P Ta Ta P P Ta Ta P P Ta Ta P P Ta Ta P P Ta Ta P P Ta Ta P P Ta Ta P P Ta Ta P P Ta Ta P P Ta Ta P P Ta Ta P P Ta Ta P B B B La B B B B B B La B B B B B B La B B B B B B La B B B B B B La B B B B B B La B B B B B B La B B B B B B La B B B B B B La B B B B B B La B B B B B B La B B B B B B La B B B B B B La B B B B B B La B B B B B B La B B B B B B La B B B B B B La B B B B B B La B B B B B B La B B B B B B La B B B", "substrate_atoms": 96, "positions_from_the_learned_potential_A": [[-6.65, -4.14, 7.25], [-8.29, -0.27, 8.48], [-8.29, -3.64, 9.1], [-6.64, -1.77, 9.58], [-6.64, -4.94, 10.51], [-8.29, -1.34, 11.51], [-8.29, -4.51, 12.33], [-6.64, -2.7, 12.84], [-6.64, -5.89, 13.64], [-8.3, -2.27, 14.74], [-8.29, -5.43, 15.51], [-6.66, -3.62, 16.1], [-8.32, -0.95, 16.92], [-8.37, -3.19, 18.08], [-6.5, -0.51, 18.68], [-6.58, -4.69, 19.0], [-3.33, -4.14, 7.25], [-4.98, -0.27, 8.48], [-4.98, -3.64, 9.1], [-3.32, -1.77, 9.58], [-3.32, -4.94, 10.51], [-4.98, -1.34, 11.51], [-4.98, -4.51, 12.33], [-3.32, -2.7, 12.84], [-3.32, -5.89, 13.64], [-4.99, -2.29, 14.71], [-4.99, -5.45, 15.49], [-3.33, -3.64, 16.0], [-4.98, -0.91, 16.79], [-4.95, -3.18, 17.84], [-3.42, -0.39, 18.61], [-3.33, -4.73, 19.05], [-4.99, -10.05, 7.25], [-6.63, -6.18, 8.48], [-6.64, -9.55, 9.1], [-4.98, -7.68, 9.58], [-4.98, -10.85, 10.51], [-6.63, -7.26, 11.51], [-6.63, -10.42, 12.33], [-4.98, -8.61, 12.84], [-4.98, -11.8, 13.64], [-6.65, -8.19, 14.68], [-6.66, -11.4, 15.5], [-4.99, -9.56, 15.95], [-6.67, -6.84, 16.8], [-6.68, -9.12, 17.75], [-4.93, -6.52, 18.61], [-4.94, -10.28, 18.97], [-0.01, -4.14, 7.25], [-1.66, -0.27, 8.48], [-1.66, -3.64, 9.1], [-9.95, -1.77, 9.58], [-0.0, -4.94, 10.51], [-1.66, -1.34, 11.51], [-1.66, -4.51, 12.33], [-9.95, -2.7, 12.84], [-9.95, -5.89, 13.64], [-1.65, -2.28, 14.71], [-1.63, -5.46, 15.5], [-9.94, -3.62, 16.09], [-1.67, -0.93, 16.84], [-1.72, -3.2, 17.86], [-0.11, -0.66, 18.73], [-0.15, -4.67, 19.09], [-1.67, -10.05, 7.25], [-3.32, -6.18, 8.48], [-3.32, -9.55, 9.1], [-1.66, -7.68, 9.58], [-1.66, -10.85, 10.51], [-3.32, -7.26, 11.51], [-3.32, -10.42, 12.33], [-1.66, -8.61, 12.84], [-1.66, -11.8, 13.64], [-3.31, -8.2, 14.67], [-3.31, -11.37, 15.49], [-1.6, -9.56, 15.96], [-3.3, -6.82, 16.73], [-3.26, -9.07, 17.7], [-1.59, -6.58, 18.49], [-1.67, -10.47, 19.02], [-8.31, -10.05, 7.25], [-9.95, -6.18, 8.48], [-0.0, -9.55, 9.1], [-8.29, -7.68, 9.58], [-8.3, -10.85, 10.51], [-9.95, -7.26, 11.51], [-9.95, -10.42, 12.33], [-8.29, -8.61, 12.84], [-8.29, -11.8, 13.64], [-9.94, -8.18, 14.68], [-9.95, -11.41, 15.51], [-8.32, -9.57, 15.98], [-9.86, -6.84, 16.79], [-9.91, -9.07, 17.91], [-8.27, -6.59, 18.75], [-8.3, -10.55, 19.07], [-7.34, -8.14, 31.15], [-0.97, -5.99, 31.15], [-7.34, -3.84, 31.15], [-0.22, -3.03, 30.74], [-8.02, -6.85, 30.41], [-9.5, -5.99, 30.4], [-8.02, -5.13, 30.41], [-9.0, -5.12, 28.92], [-7.51, -5.99, 28.93], [-9.0, -6.86, 28.92], [-6.83, -3.04, 28.38], [-9.65, -3.91, 27.95], [-1.2, -3.03, 27.94], [-9.65, -2.15, 27.94], [-0.7, -2.15, 26.5], [-9.15, -3.05, 26.5], [-0.68, -3.9, 26.48], [-8.48, -5.99, 26.02], [-1.35, -0.97, 25.53], [-7.82, -3.05, 25.5], [-1.32, -5.1, 25.51], [-7.33, -8.08, 24.02], [-0.83, -6.0, 24.07], [-7.31, -3.95, 24.07], [-0.15, -3.01, 23.41], [-8.0, -6.91, 22.97], [-9.49, -6.0, 23.0], [-7.97, -5.15, 23.06], [-8.97, -5.0, 21.66], [-7.5, -5.99, 21.57], [-9.03, -6.83, 21.44], [-6.77, -2.91, 21.3], [-9.45, -3.75, 20.62], [-1.15, -2.75, 20.27], [-9.45, -2.08, 20.46], [-7.34, -2.23, 31.15], [-0.97, -0.08, 31.15], [-7.34, -9.75, 31.15], [-0.22, -8.94, 30.74], [-8.02, -0.94, 30.41], [-9.5, -0.08, 30.4], [-8.02, -11.04, 30.41], [-9.0, -11.03, 28.92], [-7.51, -0.08, 28.93], [-9.0, -0.95, 28.92], [-6.83, -8.95, 28.38], [-9.65, -9.83, 27.95], [-1.2, -8.94, 27.94], [-9.65, -8.06, 27.94], [-0.7, -8.07, 26.5], [-9.15, -8.97, 26.5], [-0.68, -9.82, 26.48], [-8.48, -0.08, 26.02], [-1.33, -6.86, 25.51], [-7.83, -8.92, 25.5], [-1.34, -11.03, 25.54], [-7.33, -2.16, 24.09], [-0.84, -0.09, 24.12], [-7.33, -9.83, 24.1], [-0.14, -8.94, 23.37], [-8.01, -0.95, 23.15], [-9.5, -0.08, 23.11], [-8.0, -11.01, 23.16], [-8.98, -10.97, 21.69], [-7.45, -0.06, 21.76], [-8.95, -0.9, 21.6], [-6.7, -8.96, 21.17], [-9.43, -9.72, 20.54], [-1.3, -8.91, 20.33], [-9.72, -7.97, 20.25], [-2.36, -11.09, 31.15], [-5.95, -8.95, 31.15], [-2.36, -6.8, 31.15], [-5.2, -5.99, 30.74], [-3.04, -9.81, 30.41], [-4.52, -8.95, 30.4], [-3.05, -8.08, 30.41], [-4.02, -8.07, 28.92], [-2.53, -8.94, 28.93], [-4.02, -9.82, 28.92], [-1.85, -5.99, 28.38], [-4.67, -6.87, 27.95], [-6.18, -5.99, 27.94], [-4.67, -5.11, 27.94], [-5.68, -5.11, 26.5], [-4.17, -6.01, 26.5], [-5.65, -6.86, 26.48], [-3.51, -8.94, 26.02], [-6.31, -3.92, 25.51], [-2.84, -5.97, 25.5], [-6.33, -8.04, 25.49], [-2.32, -11.01, 24.13], [-5.81, -8.96, 24.1], [-2.35, -6.87, 24.1], [-5.17, -6.0, 23.49], [-2.93, -9.82, 23.13], [-4.46, -9.0, 23.14], [-2.97, -8.09, 23.12], [-4.03, -8.13, 21.71], [-2.49, -8.94, 21.61], [-3.95, -9.89, 21.72], [-1.93, -6.04, 21.43], [-4.69, -6.88, 20.86], [-6.16, -5.91, 20.58], [-4.47, -5.23, 20.75], [-2.36, -5.18, 31.15], [-5.95, -3.04, 31.15], [-2.36, -0.88, 31.15], [-5.2, -0.08, 30.74], [-3.04, -3.9, 30.41], [-4.52, -3.03, 30.4], [-3.05, -2.17, 30.41], [-4.02, -2.16, 28.92], [-2.53, -3.03, 28.93], [-4.02, -3.9, 28.92], [-1.85, -0.08, 28.38], [-4.67, -0.96, 27.95], [-6.18, -0.07, 27.94], [-4.67, -11.02, 27.94], [-5.68, -11.02, 26.5], [-4.17, -0.1, 26.5], [-5.65, -0.95, 26.48], [-3.51, -3.03, 26.02], [-6.33, -9.81, 25.52], [-2.85, -0.08, 25.53], [-6.32, -2.16, 25.51], [-2.32, -5.08, 24.08], [-5.8, -3.04, 24.07], [-2.36, -0.96, 24.11], [-5.16, -0.08, 23.51], [-2.92, -3.86, 23.06], [-4.45, -3.03, 23.07], [-2.99, -2.13, 23.06], [-3.98, -2.19, 21.55], [-2.42, -2.96, 21.54], [-3.93, -3.91, 21.65], [-1.87, -0.12, 21.48], [-4.73, -1.08, 20.46], [-6.08, -0.17, 20.9], [-4.61, -11.11, 20.68]], "relaxed_positions_A": [[-6.65, -4.14, 7.25], [-8.29, -0.27, 8.48], [-8.29, -3.64, 9.1], [-6.64, -1.77, 9.58], [-6.64, -4.94, 10.51], [-8.29, -1.34, 11.51], [-8.29, -4.51, 12.33], [-6.64, -2.7, 12.84], [-6.64, -5.89, 13.64], [-8.3, -2.25, 14.74], [-8.28, -5.42, 15.5], [-6.65, -3.62, 16.12], [-8.32, -0.93, 16.95], [-8.37, -3.2, 18.11], [-6.52, -0.43, 18.7], [-6.59, -4.69, 19.08], [-3.33, -4.14, 7.25], [-4.98, -0.27, 8.48], [-4.98, -3.64, 9.1], [-3.32, -1.77, 9.58], [-3.32, -4.94, 10.51], [-4.98, -1.34, 11.51], [-4.98, -4.51, 12.33], [-3.32, -2.7, 12.84], [-3.32, -5.89, 13.64], [-4.99, -2.26, 14.73], [-4.99, -5.44, 15.5], [-3.33, -3.63, 16.04], [-4.97, -0.9, 16.85], [-4.95, -3.18, 17.9], [-3.44, -0.34, 18.67], [-3.3, -4.73, 19.06], [-4.99, -10.05, 7.25], [-6.63, -6.18, 8.48], [-6.64, -9.55, 9.1], [-4.98, -7.68, 9.58], [-4.98, -10.85, 10.51], [-6.63, -7.26, 11.51], [-6.63, -10.42, 12.33], [-4.98, -8.61, 12.84], [-4.98, -11.8, 13.64], [-6.64, -8.18, 14.69], [-6.65, -11.4, 15.51], [-4.99, -9.56, 15.98], [-6.66, -6.83, 16.82], [-6.71, -9.1, 17.77], [-4.94, -6.48, 18.64], [-4.98, -10.25, 19.04], [-0.01, -4.14, 7.25], [-1.66, -0.27, 8.48], [-1.66, -3.64, 9.1], [-9.95, -1.77, 9.58], [-0.0, -4.94, 10.51], [-1.66, -1.34, 11.51], [-1.66, -4.51, 12.33], [-9.95, -2.7, 12.84], [-9.95, -5.89, 13.64], [-1.65, -2.26, 14.73], [-1.64, -5.44, 15.5], [-9.94, -3.62, 16.1], [-1.68, -0.92, 16.9], [-1.69, -3.2, 17.94], [-0.07, -0.63, 18.77], [-0.08, -4.73, 19.13], [-1.67, -10.05, 7.25], [-3.32, -6.18, 8.48], [-3.32, -9.55, 9.1], [-1.66, -7.68, 9.58], [-1.66, -10.85, 10.51], [-3.32, -7.26, 11.51], [-3.32, -10.42, 12.33], [-1.66, -8.61, 12.84], [-1.66, -11.8, 13.64], [-3.31, -8.18, 14.68], [-3.31, -11.38, 15.5], [-1.62, -9.56, 15.98], [-3.31, -6.82, 16.75], [-3.28, -9.08, 17.75], [-1.59, -6.54, 18.49], [-1.63, -10.39, 19.08], [-8.31, -10.05, 7.25], [-9.95, -6.18, 8.48], [-0.0, -9.55, 9.1], [-8.29, -7.68, 9.58], [-8.3, -10.85, 10.51], [-9.95, -7.26, 11.51], [-9.95, -10.42, 12.33], [-8.29, -8.61, 12.84], [-8.29, -11.8, 13.64], [-9.95, -8.17, 14.68], [-9.96, -11.41, 15.5], [-8.32, -9.59, 15.96], [-9.87, -6.82, 16.79], [-9.91, -9.08, 17.84], [-8.27, -6.58, 18.72], [-8.34, -10.5, 19.14], [-7.34, -8.06, 31.25], [-0.98, -5.92, 31.25], [-7.34, -3.76, 31.25], [-0.22, -2.96, 30.84], [-8.02, -6.78, 30.51], [-9.5, -5.91, 30.5], [-8.03, -5.05, 30.51], [-9.0, -5.04, 29.03], [-7.51, -5.91, 29.03], [-9.0, -6.78, 29.02], [-6.83, -2.96, 28.48], [-9.65, -3.84, 28.05], [-1.2, -2.95, 28.04], [-9.65, -2.07, 28.04], [-0.71, -2.08, 26.6], [-9.15, -2.98, 26.6], [-0.68, -3.83, 26.59], [-8.49, -5.91, 26.12], [-1.35, -0.89, 25.64], [-7.82, -2.98, 25.62], [-1.33, -5.02, 25.62], [-7.32, -7.99, 24.14], [-0.82, -5.91, 24.19], [-7.3, -3.87, 24.18], [-0.14, -2.94, 23.62], [-7.98, -6.83, 23.1], [-9.48, -5.91, 23.15], [-7.95, -5.06, 23.18], [-8.98, -4.94, 21.77], [-7.49, -5.9, 21.68], [-9.03, -6.76, 21.6], [-6.78, -2.85, 21.4], [-9.52, -3.72, 20.71], [-1.14, -2.66, 20.41], [-9.46, -2.03, 20.58], [-7.34, -2.15, 31.25], [-0.98, -0.0, 31.25], [-7.34, -9.68, 31.25], [-0.22, -8.87, 30.84], [-8.02, -0.86, 30.51], [-9.5, -0.0, 30.5], [-8.03, -10.96, 30.51], [-9.0, -10.95, 29.03], [-7.51, 0.0, 29.03], [-9.0, -0.87, 29.02], [-6.83, -8.87, 28.48], [-9.65, -9.75, 28.05], [-1.2, -8.87, 28.04], [-9.65, -7.99, 28.04], [-0.71, -7.99, 26.6], [-9.15, -8.89, 26.6], [-0.68, -9.74, 26.59], [-8.49, 0.0, 26.12], [-1.33, -6.79, 25.62], [-7.83, -8.85, 25.61], [-1.33, -10.95, 25.65], [-7.32, -2.09, 24.19], [-0.83, -0.01, 24.23], [-7.32, -9.75, 24.21], [-0.14, -8.88, 23.6], [-7.97, -0.88, 23.26], [-9.47, -0.02, 23.23], [-7.96, -10.96, 23.28], [-8.96, -10.91, 21.83], [-7.43, 0.01, 21.87], [-8.92, -0.86, 21.73], [-6.76, -8.88, 21.2], [-9.43, -9.68, 20.73], [-1.18, -8.96, 20.55], [-9.64, -7.93, 20.43], [-2.36, -11.02, 31.25], [-5.95, -8.87, 31.25], [-2.37, -6.72, 31.25], [-5.2, -5.91, 30.84], [-3.05, -9.73, 30.51], [-4.52, -8.87, 30.5], [-3.05, -8.01, 30.51], [-4.03, -8.0, 29.03], [-2.54, -8.87, 29.03], [-4.02, -9.74, 29.02], [-1.86, -5.92, 28.48], [-4.68, -6.79, 28.05], [-6.18, -5.91, 28.04], [-4.68, -5.03, 28.04], [-5.68, -5.03, 26.6], [-4.18, -5.93, 26.6], [-5.66, -6.78, 26.59], [-3.51, -8.87, 26.12], [-6.31, -3.85, 25.62], [-2.85, -5.9, 25.61], [-6.32, -7.97, 25.61], [-2.33, -10.93, 24.22], [-5.8, -8.87, 24.19], [-2.34, -6.78, 24.18], [-5.14, -5.89, 23.6], [-2.94, -9.74, 23.24], [-4.46, -8.9, 23.22], [-2.95, -7.99, 23.2], [-4.01, -8.04, 21.78], [-2.45, -8.88, 21.73], [-3.93, -9.81, 21.8], [-1.88, -5.87, 21.47], [-4.68, -6.78, 20.91], [-6.14, -5.85, 20.68], [-4.47, -5.12, 20.83], [-2.36, -5.11, 31.25], [-5.95, -2.96, 31.25], [-2.37, -0.81, 31.25], [-5.2, 0.0, 30.84], [-3.05, -3.82, 30.51], [-4.52, -2.96, 30.5], [-3.05, -2.09, 30.51], [-4.03, -2.08, 29.03], [-2.54, -2.96, 29.03], [-4.02, -3.83, 29.02], [-1.86, -0.0, 28.48], [-4.68, -0.88, 28.05], [-6.18, 0.0, 28.04], [-4.68, -10.94, 28.04], [-5.68, -10.94, 26.6], [-4.18, -0.02, 26.6], [-5.66, -0.87, 26.59], [-3.51, -2.96, 26.12], [-6.32, -9.73, 25.63], [-2.85, -0.0, 25.63], [-6.3, -2.09, 25.63], [-2.32, -5.0, 24.17], [-5.78, -2.96, 24.18], [-2.35, -0.87, 24.2], [-5.17, -0.0, 23.64], [-2.91, -3.79, 23.15], [-4.45, -2.94, 23.18], [-2.97, -2.03, 23.16], [-3.99, -2.07, 21.67], [-2.41, -2.85, 21.64], [-3.94, -3.8, 21.73], [-1.81, 0.01, 21.57], [-4.71, -0.96, 20.58], [-6.09, -0.07, 20.95], [-4.59, -11.01, 20.78]], "largest_force_eV_per_A": 0.062}, "notes_on_the_results": {"warnings": ["TaP has few states at its Fermi level, which its faces, strain or doping can therefore move, and it's calculated without spin–orbit coupling."]}, "run_times": ["structure search with the learned potential PET-MAD and D3 (236 atoms): 385 s on 16 vCPUs (Intel Xeon).", "r²SCAN+rVV10 relaxation of a slab in our DFT code, 5 runs (96 to 236 atoms): 73 to 601 s each on 16 vCPUs (AMD EPYC, Intel Xeon).", "r²SCAN+rVV10 single point of a slab in our DFT code, 2 runs (236 atoms): 290 to 611 s each on 60 vCPUs (AMD EPYC, Intel Xeon).", "r²SCAN+rVV10 single point of a slab in our DFT code, 3 runs (96 to 140 atoms): 121 to 146 s each on 16 vCPUs (AMD EPYC)."]}